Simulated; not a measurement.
{"formula": "Zr2Co2In", "space_group": "P4/mbm", "property": "surface energy and work function", "of": {"face": "(1 1 0)", "termination": "half a plane of In, with Zr at 0.78 Å beneath it as cut"}, "method": {"name": "r²SCAN on a slab", "program": "dft", "known_error": "In our r²SCAN tests on four faces of Fe and Ni, work functions were 0.25 to 1.0 eV too low, and Fe's mean surface energy matched measurement; other magnets' are untested."}, "notes": ["The slab was started in the crystal's magnetic order, and no other was tried at the face.", "The surface stress is rough: in our test on one face of a metal, it went from 0.8 to 1.9 N/m with the mesh and the thickness.", "The moments are sizes, for each element's outermost atoms, however deep those lie. Each is within a sphere whose radius is about 0.4 of its atom's shortest bond, so a change in that bond at the face changes the value by that alone.", "The cut leaves half of one plane on each side, and a face that ends in a whole plane can have very different values.", "The cut breaks 23.5 Zr–In (3.15 Å), 11.7 Co–In (2.89 Å) and 11.7 Zr–Co (2.71 Å) bonds per nm², for the two new faces together.", "The slab is bare and stoichiometric. A learned potential (PET-OMat) chose its cut and starting positions, from which r²SCAN relaxed it. A reconstruction may have been missed, and no other thickness was tried.", "The remaining notes are on the crystal's structure and ground state.", "r²SCAN puts the magnetic metals Cr, Fe and Co too low in energy beside many of their compounds, so one that has been made can seem unstable, most of all where that element is among its competing phases.", "r²SCAN can give a metal moments that are too large, or that the real one lacks, and can choose the wrong order."], "structure": {"cell": {"a": 7.23, "c": 3.336}, "sites": [["Zr", "4g", 0.1738, 0.6738, 0], ["Co", "4h", 0.3826, 0.8826, 0.5], ["In", "2b", 0, 0, 0.5]], "relaxed_in": "r²SCAN", "starting_structure": "a calculated one from the Materials Project", "slab": {"atoms": 30, "thickness_A": 15.3, "surface_cell": {"a": 3.34, "b": 10.22, "gamma": 90.0}}}, "values": {"surface_energy_J_per_m2": 1.87, "work_function_eV": 4.03, "tensile_surface_stress_averaged_over_directions_N_per_m": 1.4, "outer_atoms_move_out_from_slab_middle_A": {"In": -0.09}, "moment_within_spheres_of_topmost_atoms_μB": {"Co": 1.64}, "their_moment_within_spheres_in_the_crystal_μB": {"Co": 1.4}}, "ground_state": {"method": "r²SCAN", "program": "dft", "energy_above_hull_meV_per_atom": 1, "magnetic_order": "antiferromagnetic"}, "notes_on_the_results": {"notes": ["Another cut of this face gives 1.89 J/m², as the mean of its two sides."]}, "run_times": {"this_property": ["The learned potential PET-OMat, first guess at the structure, which DFT may not use (10 atoms): 10 s on 4 vCPUs (Intel Xeon).", "The learned potential PET-OMat, screening and relaxations of candidate slabs, 3 runs (at most 96 atoms): from 25 s (1 face) to 95 s (10 faces) on 16 vCPUs (Intel Xeon), summing to 2.6 min.", "r²SCAN relaxation in a fixed cell, 4 runs (spin-polarised, cell with vacuum): from 2.7 min (30 atoms, 44 k-points, 6 steps) to 5.4 min (30 atoms, 44 k-points, 7 steps) on 16 vCPUs (AMD EPYC), summing to 17 min.", "r²SCAN single point, 7 runs (spin-polarised): from 53 s (10 atoms, 1,224 k-points) to 5.8 min (30 atoms, 102 k-points, cell with vacuum) on 16 vCPUs (AMD EPYC), summing to 20 min.", "Together these used 11 vCPU-hours.", "These runs were for 4 cuts of its faces together."]}}